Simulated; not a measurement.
{"formula": "Li2HfF6", "space_group": "P-31m", "property": "infrared spectrum", "method": {"name": "r²SCAN, from the harmonic vibrations at Γ and the Born charges", "program": "dft", "known_error": "In our tests of r²SCAN on 200 measured infrared and Raman lines of 41 crystals, half of the frequencies were within 1.6% and nine in ten within 7%, soft ones worst, but no intensity was compared with a measurement."}, "notes": ["By symmetry, the optical modes are 2A1g + 4Eg, seen in Raman spectra alone; 3A2u + 4Eu, seen in infrared spectra alone; and A1u + 2A2g, seen in neither.", "Only a few kinds of bond are examined in naming a mode's motion, so it may also stretch others.", "The lines are at their harmonic, transverse frequencies. Stability away from Γ wasn't calculated. Intensities are areas, averaged over directions and for a mole of the formula as it's written. A relative one has the largest as 100, and is null where symmetry forbids the line. Brackets give the direction of the field that is absorbed. Only the main shares of the kinetic energy are given.", "The values leave out spin–orbit coupling.", "The remaining notes are on the crystal's structure and ground state.", "The gap of a halide in r²SCAN is typically 25 to 35% too narrow, by our tests."], "caution": "The crystal's structure or ground state is in some doubt; see the notes after the results.", "structure": {"cell": {"a": 4.942, "c": 4.62}, "sites": [["Li", "2c", "1/3", "2/3", 0], ["Hf", "1b", 0, 0, 0.5], ["F", "6k", 0.3293, 0, 0.2442]], "relaxed_in": "r²SCAN", "starting_structure": "a measured one from the Crystallography Open Database"}, "values": {"infrared_active_lines": 7, "strongest_line_cm-1": 320, "its_intensity_km_per_mol": 1022, "total_intensity_km_per_mol": 2960, "highest_polar_longitudinal_frequency_cm-1": 607, "lines": [{"frequency_cm-1": 157, "symmetry": "A2u (∥ c)", "relative_intensity": 20, "raman_active": false, "kinetic_energy": "F 75%, Hf 25%"}, {"frequency_cm-1": 169, "symmetry": "Eu (⊥ c)", "relative_intensity": 23, "raman_active": false, "kinetic_energy": "F 77%, Hf 23%"}, {"frequency_cm-1": 171, "symmetry": "Eg", "relative_intensity": null, "raman_active": true, "kinetic_energy": "F 100%"}, {"frequency_cm-1": 208, "symmetry": "A2g", "relative_intensity": null, "raman_active": false, "kinetic_energy": "F 89%"}, {"frequency_cm-1": 238, "symmetry": "Eu (⊥ c)", "relative_intensity": 2, "raman_active": false, "kinetic_energy": "F 94%"}, {"frequency_cm-1": 258, "symmetry": "Eg", "relative_intensity": null, "raman_active": true, "kinetic_energy": "F 100%"}, {"frequency_cm-1": 272, "symmetry": "A1u", "relative_intensity": null, "raman_active": false, "kinetic_energy": "F 100%"}, {"frequency_cm-1": 284, "symmetry": "A2g", "relative_intensity": null, "raman_active": false, "kinetic_energy": "Li 89%", "motion": "stretches Li–F"}, {"frequency_cm-1": 306, "symmetry": "A1g", "relative_intensity": null, "raman_active": true, "kinetic_energy": "F 100%"}, {"frequency_cm-1": 320, "symmetry": "Eu (⊥ c)", "relative_intensity": 100, "raman_active": false, "kinetic_energy": "Li 93%", "motion": "stretches Li–F"}, {"frequency_cm-1": 349, "symmetry": "A2u (∥ c)", "relative_intensity": 70, "raman_active": false, "kinetic_energy": "Li 80%, F 19%", "motion": "stretches Li–F"}, {"frequency_cm-1": 396, "symmetry": "Eg", "relative_intensity": null, "raman_active": true, "kinetic_energy": "Li 93%", "motion": "stretches Li–F"}, {"frequency_cm-1": 440, "symmetry": "Eu (⊥ c)", "relative_intensity": 62, "raman_active": false, "kinetic_energy": "F 86%", "motion": "stretches Hf–F"}, {"frequency_cm-1": 469, "symmetry": "A2u (∥ c)", "relative_intensity": 12, "raman_active": false, "kinetic_energy": "F 69%, Hf 17%", "motion": "stretches Hf–F"}, {"frequency_cm-1": 498, "symmetry": "Eg", "relative_intensity": null, "raman_active": true, "kinetic_energy": "F 94%", "motion": "stretches Hf–F"}, {"frequency_cm-1": 591, "symmetry": "A1g", "relative_intensity": null, "raman_active": true, "kinetic_energy": "F 100%", "motion": "stretches Hf–F"}]}, "ground_state": {"method": "r²SCAN", "program": "dft", "energy_above_hull_meV_per_atom": 0, "magnetic_order": "none"}, "notes_on_the_results": {"notes": ["The Born charges, as means over directions and each element's atoms, are 1.18 for Li, 4.50 for Hf and −1.14 for F. A line's dipole needn't follow from the mean Born charges, since their principal values run from −1.89 to −0.75 for F.", "The remaining notes are on the crystal's structure and ground state.", "Learned potentials relaxed some other structures of this formula and put them higher, and DFT didn't calculate them, so one may still be lower."]}, "run_times": {"this_property": ["r²SCAN DFPT Γ-point phonons, permittivity and Born charges with their ground state (9 atoms, 5×5×5 k-mesh, further k-points of its own for the field's response): 13 s on 16 vCPUs (Intel Xeon)."]}}